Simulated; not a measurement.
{"formula": "K3InP2", "space_group": "Ibam", "property": "band gap", "method": {"name": "HSE06, without phonons or spin–orbit coupling, but for the values that name the coupling", "program": "dft", "known_error": "In our tests on 150 semiconductors to which it gave 1 to 4 eV, HSE06 missed the measured gap by 0.3 eV on average, and was up to about 1 eV too narrow in ionic ones."}, "notes": ["HSE06's band edges were sought on its k-mesh, at points where the ground state's bands lie at or near their edges, and where its own levels pointed to a narrower gap. So a place that symmetry doesn't fix is usually taken from those bands, and is only rough.", "Coordinates of k are in the reciprocal axes of the conventional cell."], "structure": {"cell": {"a": 7.574, "b": 14.449, "c": 6.754}, "sites": [["K", "4a", 0, 0, 0.25], ["K", "8j", 0.2068, 0.3174, 0], ["In", "4b", 0.5, 0, 0.25], ["P", "8j", 0.1905, 0.5982, 0]], "relaxed_in": "r²SCAN+rVV10", "starting_structure": "a calculated one from the Materials Project"}, "values": {"band_gap_eV": 1.63, "gap_type": "indirect, but nearly direct", "valence_top_at": "near k = (0, 0.31, 0)", "conduction_bottom_at": "Γ", "least_direct_gap_eV": 1.65, "least_direct_gap_at": "Γ", "band_gap_with_spin_orbit_eV": 1.63}, "ground_state": {"method": "r²SCAN+rVV10", "program": "dft", "energy_above_hull_meV_per_atom": 0, "band_gap_eV": 1.24, "magnetic_order": "none"}, "notes_on_the_results": {"notes": ["At their nearest, the two edges' k-points lie 0.14 Å⁻¹ apart.", "Spin–orbit coupling doesn't change the gap in r²SCAN on this structure, and so is taken not to change HSE06's."]}, "run_times": {"this_property": ["HSE06 single point with band energies (12 atoms, 48 k-points, bands at 2 k-points): 1.7 min on 16 vCPUs (Intel Xeon).", "r²SCAN single point, 2 runs (12 atoms): 14 s (32 k-points) and 20 s (120 k-points) on 4 vCPUs (Intel Xeon).", "r²SCAN single point with band energies (12 atoms, 32 k-points, bands at 61 k-points): 8 s on 16 vCPUs (Intel Xeon).", "r²SCAN single point with band energies, 2 runs (12 atoms, 32 k-points): 12 s (bands at 7 k-points) and 13 s (bands at 11 k-points) on 4 vCPUs (Intel Xeon).", "r²SCAN+SOC single point with band energies (12 atoms, 32 k-points, with a search for the band edges): 2.5 min on 16 vCPUs (Intel Xeon).", "Together these used 74 vCPU-minutes.", "Of these, the runs added for a study of the band edges with spin–orbit coupling used 46 vCPU-minutes."]}}